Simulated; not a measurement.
{"formula": "Sr3GeO5", "space_group": "P4/ncc", "property": "electronic permittivity and Born charges", "method": {"name": "HSE06 perturbation theory, with the ions held, on the structure from r²SCAN", "program": "dft", "known_error": "In our tests of HSE06 on 19 crystals without moments, the electronic permittivity was typically 2% from the measured one, and at worst 35% too low."}, "notes": ["Those differ slightly, which adds to the error of any difference between the runs, and can by itself fail a check.", "The indices and the reflectance, at normal incidence, hold well below the gap and above the vibrations, and the polarisability is by Clausius and Mossotti's relation. A single permittivity is a mean over directions, and the single index and the reflectance follow from the mean electronic permittivity. The principal indices are listed lowest first, and the birefringence is their spread.", "Tensors have x along a and y in the plane of a and b, and a Born tensor is that of the atom at its site's listed position, with a row for each direction of the field. An element's sites are numbered in the structure's order.", "The structure's stability wasn't tested in HSE06.", "The remaining notes are on the crystal's structure and ground state.", "The gap in r²SCAN is typically 20 to 30% too narrow, by our tests."], "caution": "Some of these results are doubtful; see the notes after them.", "structure": {"origin_choice": 2, "cell": {"a": 7.073, "c": 11.117}, "sites": [["Sr", "4c", 0.25, 0.25, -0.0114], ["Sr", "8f", 0.0559, 0.9441, 0.25], ["Ge", "4b", 0.75, 0.25, 0], ["O", "4c", 0.25, 0.25, 0.2079], ["O", "16g", 0.163, 0.5755, 0.4023]], "relaxed_in": "r²SCAN", "starting_structure": "a calculated one from the Materials Project"}, "values": {"electronic_permittivity": 3.18, "refractive_index": 1.78, "principal_refractive_indices": [1.777, 1.777, 1.798], "birefringence": 0.021, "reflectance_below_the_gap": 0.079, "electronic_polarisability_Å3_per_formula_unit": 14.0, "electronic_permittivity_tensor": [[3.16, 0, 0], [0, 3.16, 0], [0, 0, 3.23]], "born_charges_e": [{"site": "Sr1", "mean": 2.43, "tensor": [[2.41, -0.04, 0], [0.04, 2.41, 0], [0, 0, 2.48]]}, {"site": "Sr2", "mean": 2.49, "tensor": [[2.5, 0.03, 0.04], [0.03, 2.5, 0.04], [0.11, 0.11, 2.48]]}, {"site": "Ge", "mean": 2.96, "tensor": [[2.84, 0.03, 0], [-0.03, 2.84, 0], [0, 0, 3.21]]}, {"site": "O1", "mean": -2.34, "tensor": [[-2.35, -0.14, 0], [0.14, -2.35, 0], [0, 0, -2.33]]}, {"site": "O2", "mean": -2.01, "tensor": [[-1.81, -0.18, -0.23], [-0.17, -2.14, -0.37], [-0.25, -0.34, -2.08]]}]}, "ground_state": {"method": "r²SCAN", "program": "dft", "energy_above_hull_meV_per_atom": 6, "magnetic_order": "none"}, "notes_on_the_results": {"notes": ["The field's k-mesh was a little too coarse. So HSE06's response is corrected by two thirds of the change that r²SCAN shows from that mesh to a converged one, since HSE06's electronic permittivity changed by about that share in our tests. Uncorrected, the mean electronic permittivity is 3.16.", "The remaining notes are on the crystal's structure and ground state.", "The crystal's relaxation moved far from the starting structure."]}, "run_times": {"this_property": ["HSE06 single point (36 atoms, 4 k-points): 20 s on 16 vCPUs (AMD EPYC).", "HSE06 DFPT permittivity and Born charges with their ground state (36 atoms, 4 k-points): 10 min on 16 vCPUs (AMD EPYC).", "r²SCAN DFPT permittivity and Born charges with their ground state (36 atoms, 4 k-points): 72 s on 16 vCPUs (AMD EPYC).", "r²SCAN DFPT permittivity and Born charges with their ground state (36 atoms, 16 k-points, further k-points of its own for the field's response): 42 s on 16 vCPUs (AMD EPYC).", "Together these used 3.3 vCPU-hours."]}}